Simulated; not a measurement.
{"formula": "NiMn2Fe3(PO4)6", "space_group": "P1", "property": "effective masses", "method": {"name": "r²SCAN+U without spin–orbit coupling or phonons, as the bare bands' conductivity masses, averaged over each edge's carriers at 300 K", "program": "The DFT code and BoltzTraP2 26.3.1"}, "notes": ["A carrier's mass is the harmonic mean over directions.", "The distance to the next band is the least at one k-point, among the states within 0.1 eV of the edge.", "A density-of-states mass is that of one band with both spins which would hold as many carriers.", "The moments are held in their order, which a real crystal may have lost at 300 K. Another order, even of nearly the same energy, can halve or double a heavy mass.", "These masses can depend strongly on the U, and with the same U two codes differed by a quarter in one of our tests. Real carriers in such a crystal may hop as small polarons, which are left out.", "Coordinates of k are in the reciprocal axes of the conventional cell.", "The remaining notes are on the crystal's structure and ground state.", "In our tests on oxides, the gap in r²SCAN with a U missed measured ones by 0.5 eV on average, and was about as often too wide as too narrow.", "r²SCAN+U can choose the wrong magnetic order, or give one to a crystal that really has none.", "With a U, an order of the d orbitals can distort a crystal far more than it really does."], "caution": "Some of these results are doubtful; see the notes after them.", "values": {"electron_mass_mₑ": 2.7, "electron_masses_by_direction_mₑ": {"at 21° from [011]": 1.9, "at 6° from [01−1]": 2.8, "at 22° from a": 4.3}, "electron_density_of_states_mass_mₑ": 2.4, "effective_density_of_conduction_states_at_300_K_per_cm3": 9.2e+19, "conduction_bottom_at": "near k = (−0.31, 0.39, 0.34)", "distance_to_the_next_conduction_band_of_its_spin_eV": 0.56, "distance_to_the_conduction_bottom_of_the_other_spin_eV": 2.32, "hole_mass_mₑ": 5.6, "hole_masses_by_direction_mₑ": {"at 12° from [011]": 2.9, "at 7° from [01−1]": 8.2, "at 11° from the normal to the bc plane": 13}, "hole_density_of_states_mass_mₑ": 4.4, "effective_density_of_valence_states_at_300_K_per_cm3": 2.3e+20, "valence_top_at": "zone-boundary point k = (0.5, 0, −0.5)", "distance_to_the_next_valence_band_of_its_spin_eV": 0.06, "distance_to_the_valence_top_of_the_other_spin_eV": 0.18}, "structure": {"cell": {"a": 8.217, "b": 8.224, "c": 8.528, "alpha": 93.11, "beta": 117.65, "gamma": 117.28}, "sites": [["Ni", "1a", 0, 0, 0], ["Mn", "1a", 0.7022, 0.6315, 0.3414], ["Mn", "1a", 0.7028, 0.1354, 0.8425], ["Fe", "1a", 0.0016, 0.4916, 0.5011], ["Fe", "1a", 0.4063, 0.7756, 0.1889], ["Fe", "1a", 0.4075, 0.2761, 0.6875], ["P", "1a", 0.1812, 0.3801, 0.8803], ["P", "1a", 0.2194, 0.8893, 0.8077], ["P", "1a", 0.493, 0.1924, 0.3777], ["P", "1a", 0.5017, 0.6819, 0.5951], ["P", "1a", 0.9082, 0.5919, 0.093], ["P", "1a", 0.9186, 0.0723, 0.3084], ["O", "1a", 0.0006, 0.2244, 0.9054], ["O", "1a", 0.0408, 0.7388, 0.6074], ["O", "1a", 0.0614, 0.4513, 0.7365], ["O", "1a", 0.0954, 0.9562, 0.8502], ["O", "1a", 0.1316, 0.0961, 0.4509], ["O", "1a", 0.1335, 0.6305, 0.1673], ["O", "1a", 0.2731, 0.6352, 0.5207], ["O", "1a", 0.2757, 0.2963, 0.8125], ["O", "1a", 0.2858, 0.1762, 0.2329], ["O", "1a", 0.3338, 0.8176, 0.9528], ["O", "1a", 0.3724, 0.5333, 0.0757], ["O", "1a", 0.4078, 0.0513, 0.7932], ["O", "1a", 0.516, 0.0328, 0.316], ["O", "1a", 0.5333, 0.5281, 0.6668], ["O", "1a", 0.5356, 0.1958, 0.5749], ["O", "1a", 0.548, 0.6935, 0.436], ["O", "1a", 0.6654, 0.8854, 0.753], ["O", "1a", 0.6806, 0.4006, 0.4104], ["O", "1a", 0.7342, 0.8687, 0.2813], ["O", "1a", 0.7402, 0.3874, 0.932], ["O", "1a", 0.8578, 0.571, 0.2506], ["O", "1a", 0.877, 0.0704, 0.1109], ["O", "1a", 0.8768, 0.746, 0.0262], ["O", "1a", 0.8997, 0.2364, 0.3677]], "relaxed_in": "r²SCAN+U (U = 2.4 eV on Ni, 1.7 eV on Mn and 2.5 eV on Fe)", "starting_structure": "a calculated one from the Alexandria database"}, "ground_state": {"method": "r²SCAN+U", "program": "dft", "energy_above_hull_meV_per_atom": 80, "magnetic_order": "ferrimagnetic", "kind_of_order_is_decided_in_this_method": false}, "notes_on_the_results": {"notes": ["HSE06 puts the conduction bottom at zone-boundary point k = (−0.5, 0.5, 0.5), so the electrons' masses may differ from these.", "HSE06 puts the valence top at zone-boundary point k = (0, 0, 0.5), so the holes' masses may differ from these.", "The gap of these bands, 0.24 eV, is well under HSE06's, 1.36, but HSE06 can overstate the gaps of such compounds, so either may be the nearer.", "The real crystal may be a metal, without these band edges.", "The remaining notes are on the crystal's structure and ground state.", "The crystal's relaxation began in space group R3 with 36 atoms in the primitive cell, and didn't keep that symmetry."], "on_the_method": {"known_error": "We have no test on magnets or on bands as narrow as its holes', whose masses depend strongly on the functional and the U, and whose real carriers often hop as small polarons."}}, "run_times": {"this_property": ["r²SCAN+U single point with band energies, 8 runs (36 atoms, 120 k-points, spin-polarised): from 1.7 min (bands at 1 k-point) to 5.5 min (bands at 288 k-points) on 16 vCPUs (AMD EPYC), summing to 31 min.", "BoltzTraP2, band interpolation and Boltzmann transport (36 atoms, 13 bands, 582 irreducible k-points): 9 s on 4 vCPUs (AMD EPYC).", "Together these used 8.4 vCPU-hours."]}}